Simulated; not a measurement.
{"formula": "Zr10AuBi6", "space_group": "P-31m", "property": "Mössbauer parameters", "of": {"nucleus": "197Au"}, "method": {"name": "r²SCAN", "program": "dft", "known_error": "Those of linear gold(I) were 11 to 38% too small, and those of square-planar gold(III) up to 1.9 mm/s off, most of all where the measured one is near zero."}, "notes": ["Spin–orbit coupling is left out, which can move the gradients at and beside Au and Bi. In our tests it moved some heavy elements' by next to nothing, and Bi's in Bi₂Se₃ by over half.", "The line was fitted to shifts from −1.47 to +2.45 mm/s, so one outside that range may be further off."], "structure": {"cell": {"a": 8.776, "c": 5.936}, "sites": [["Zr", "2c", "1/3", "2/3", 0], ["Zr", "2d", "1/3", "2/3", 0.5], ["Zr", "6k", 0.2634, 0, 0.2635], ["Au", "1a", 0, 0, 0], ["Bi", "6k", 0.3848, 0, 0.7558]], "relaxed_in": "r²SCAN", "starting_structure": "a guess, made by putting other elements into another crystal's structure, and relaxing or resizing it with learned potentials"}, "values": {"sites": {"Au": {"isomer_shift_mm_per_s": null, "quadrupole_splitting_mm_per_s": 1.51, "Vzz_1e21_V_per_m2": 14.3, "asymmetry": 0, "Vzz_axis": "along c"}}}, "ground_state": {"method": "r²SCAN", "program": "dft", "energy_above_hull_meV_per_atom": 20, "magnetic_order": "none"}, "notes_on_the_results": {"notes": ["The parameters are for atoms at rest. Velocities are for the γ ray of 77.3 keV. The splitting has the sign of eQVzz, for the ground level's tabulated quadrupole moment Q of +547 mb (Stone, IAEA, INDC(NDS)-0833, 2021).", "At Au the isomer shift comes out as +7.47 mm/s.", "By Löwdin's projections in the DFT code, Au's d orbitals hold 9.49 electrons, and dxy + dx²−y² − (dxz + dyz)/2 − dz² is +0.01, with z along the axis of Vzz. These counts move charge from anions to cations, so they compare only between sites with like neighbours, and to about 0.03 electron. A positive imbalance makes Vzz more positive, but uneven p orbitals, which aren't counted, often outweigh it.", "The isomer shift is against a source in Pt, from the density at the nucleus by a straight line that is fitted to the measured shifts of 12 sites. It misses those by nearly a fifth of their range, so the shift isn't given as a value."]}, "run_times": {"this_property": ["r²SCAN single point with electric field gradients (17 atoms, 588 k-points): 46 s on 4 vCPUs (AMD EPYC).", "r²SCAN single point with electric field gradients on a coarser k-mesh as a check (17 atoms, 324 k-points): 2.0 min on 4 vCPUs (Intel Xeon).", "r²SCAN single point (17 atoms, 324 k-points): 20 s on 16 vCPUs (AMD EPYC).", "Together these used 16 vCPU-minutes."]}}